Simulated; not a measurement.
{"formula": "BiNF3", "space_group": "C2/c", "property": "relaxed structure and formation energy", "method": {"name": "r²SCAN", "program": "dft", "known_error": "On layered and molecular crystals in our tests, it missed measured formation enthalpies by 0.09 eV per atom on average, and without dispersion forces made volumes 4% too large. Its competing phases and elements may have used any of our builds. Put on one zero, their energies agreed within 0.13 meV per atom in nine of ten, but about one magnetic run in fifty ended in another state."}, "notes": ["The values with spin–orbit coupling rest on a further run, with no atom moved. All the others leave it out. In our tests on four compounds of Pb, formation energies lay 0.12 eV per atom below measured enthalpies on average without the coupling, and 0.03 below with it.", "The hull is built from a list of measured and predicted phases of these elements, in the same method. Most of those were relaxed by a learned potential and then loosely by DFT, which in a few left the potential's cell as it was.", "Without spin–orbit coupling, which lowers free atoms of Tl, Pb, Bi and Po, the cohesive energy is too high.", "A label such as N1 counts that element's sites, in the structure's order.", "The formation energy is relative to rhombohedral Bi, N₂ molecules and F₂ molecules.", "Our list of phases has no other structure of this formula, so none was compared.", "Without spin–orbit coupling, the gap in r²SCAN of a compound of Pb, Bi or Po can be far wider than the real one, as it is in PbTe and Bi₂Te₃.", "With spin–orbit coupling a gap in r²SCAN is usually too narrow, so it needn't be nearer the real one than the gap without."], "caution": "Some of these results are doubtful; see the notes after them.", "values": {"formation_energy_eV_per_atom": -1.989, "energy_above_hull_meV_per_atom": 104, "cohesive_energy_eV_per_atom": 3.93, "band_gap_eV": 5.65, "gap_is_direct": false, "least_direct_gap_eV": 5.68, "density_g_per_cm3": 5.45, "volume_Å3_per_atom": 17.06, "magnetic_order": "none", "formation_energy_with_spin_orbit_eV_per_atom": -1.877, "band_gap_with_spin_orbit_eV": 4.96, "least_direct_gap_with_spin_orbit_eV": 4.96, "dimensions_of_bonding": 2, "is_polar": false, "nearest_neighbours_Å": {"N–N": 1.09, "Bi–F": 2.08}, "neighbours": {"Bi": "7 F at 2.08 to 2.74 Å", "N1": "1 N at 1.09 Å", "N2": "1 N at 1.09 Å", "F1": "3 Bi (1 at 2.28, 1 at 2.48 and 1 at 2.74 Å)", "F2": "2 Bi at 2.25 and 2.27 Å (113° apart)", "F3": "2 Bi at 2.08 and 2.40 Å (112° apart)"}, "shortest_distances_of_other_pairs_Å": {"Bi–Bi": 3.72}, "lowest_mixture_of_other_formulas": [{"formula": "BiF3", "space_group": "Pnma", "share_of_atoms": 0.8, "formation_energy_eV_per_atom": -2.612, "structure_is_from": "the Materials Project"}, {"formula": "N2", "space_group": "Pa-3", "share_of_atoms": 0.2, "formation_energy_eV_per_atom": -0.016, "structure_is_from": "the Materials Project"}], "energy_above_that_mixture_meV_per_atom": 104}, "structure": {"cell": {"a": 12.128, "b": 11.045, "c": 5.247, "beta": 103.87}, "sites": [["Bi", "8f", 0.1541, 0.1196, 0.5312], ["N", "4e", 0, 0.5629, 0.25], ["N", "4e", 0, 0.6618, 0.25], ["F", "8f", 0.0755, 0.082, 0.0987], ["F", "8f", 0.182, 0.2842, 0.2948], ["F", "8f", 0.2591, -0.0016, 0.8882]], "relaxed_in": "r²SCAN", "before_relaxation": {"source": "a calculated one from the Alexandria database", "space_group": "C2/c", "cell": {"a": 11.689, "b": 10.064, "c": 6.901, "beta": 112.26}, "sites": [["Bi", "8f", 0.1611, 0.0931, 0.4948], ["N", "4e", 0, 0.5783, 0.25], ["N", "4e", 0, 0.6889, 0.25], ["F", "8f", 0.0665, 0.1017, 0.127], ["F", "8f", 0.156, 0.3215, 0.4855], ["F", "8f", 0.2332, 0.0775, 0.8582]]}}, "notes_on_the_results": {"notes": ["DFT reaches this structure both by itself and after a learned potential has taken the relaxation's first steps. No distortion of lower symmetry was looked for, except any that an order of spins or orbitals brings, so the crystal may be unstable against one.", "The crystal's relaxation moved far from the starting structure.", "Through its 7 F, Bi shares edges with 5 Bi. That count leaves out N.", "The strongest bonds, judged by their lengths, form layers and separate N₂ groups, and the shortest contact between those is F–F at 2.61 Å. That joins two of one kind of part, and not parts of different kinds.", "No moments survive from a start with parallel spins.", "The band gap is indirect, from the zone-boundary point k = (0.5, 0.5, −0.5) to a point near k = (0.8, 0, −0.54). The least direct gap lies at the zone-boundary point k = (0.5, 0.5, −0.5). Here k is in the reciprocal axes of the conventional cell."]}, "run_times": {"relaxation_and_ground_state": ["The learned potential PET-MAD, first guess at the structure, which DFT may not use (20 atoms): 18 s on 4 vCPUs (AMD EPYC).", "r²SCAN single point, 3 runs (20 atoms): from 8 s (24 k-points) to 21 s (32 k-points, spin-polarised) on 4 vCPUs (AMD EPYC), summing to 44 s.", "r²SCAN relaxation, 6 runs (20 atoms): from 6 s (24 k-points, 2 steps) to 19 s (32 k-points, 18 steps) on 16 vCPUs (AMD EPYC), summing to 72 s.", "r²SCAN single point with band energies, 2 runs (20 atoms, 30 k-points): 11 s (bands at 49 k-points) and 12 s (bands at 78 k-points) on 16 vCPUs (AMD EPYC).", "r²SCAN+SOC single point with band energies, 2 runs (20 atoms, 24 k-points): 13 s (bands at 13 k-points) and 16 s (with a search for the band edges over many further k-points) on 16 vCPUs (AMD EPYC).", "Together these used 37 vCPU-minutes."]}}